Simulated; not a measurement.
{"formula": "RuPtAl2", "space_group": "Fm-3m", "property": "optical response and colour of a metal", "method": {"name": "r²SCAN", "program": "dft", "known_error": "In our tests on 21 metals, its reflectance near 633 nm missed the measured one by 4 percentage points in the median, but by 19 to 28 in copper, TiN and AuAl₂, and in an earlier test by 38 in VN."}, "notes": ["The spectrum is that of independent particles, without local fields or spin–orbit coupling. The free electrons' damping isn't calculated, but taken as 0.1 eV. The transitions between bands are smeared by 0.1 eV, and their lifetimes, which would smooth peaks and dips, are left out.", "A reflectance is a flat surface's at normal incidence, and the colour is that of its mirror reflection in daylight. They and ε are means over polarisations. The film is free-standing and has that mean ε, and the sunlight is AM1.5G. The sphere is far smaller than the wavelength, and a value for a range is a mean over photon energy.", "The lowest plasmon is taken as the first energy at which ε₁ rises through zero with an ε₂ under 2, or under 5 if that zero is sharp. The strongest peak of energy loss can lie far higher. Over 8 eV ε₁ often grazes zero, so the plasmon can be many eV wide, and another zero could have counted. Its energy hasn't been tested against measurement."], "values": {"unscreened_plasma_energy_of_free_electrons_eV": 4.45, "lowest_plasmon_eV": 19.89, "interband_onset_eV": null, "reflectance_percent": {"450 nm": 42, "550 nm": 43, "633 nm": 48, "650 nm": 48}, "permittivity_at_633_nm": {"ε1": 1.0, "ε2": 15}, "interband_ε2": {"0.5 eV": 21, "0.75 eV": 28, "1 eV": 25, "1.25 eV": 22, "1.5 eV": 19, "2 eV": 14, "3 eV": 9.2, "5 eV": 7.6}, "colour_CIELAB": {"L*": 72, "a*": 3, "b*": 4, "C*": 4}, "sunlight_absorbed_by_an_opaque_piece_percent": 49, "daylight_through_a_10_nm_film_percent": 34, "absorption_of_a_small_sphere_in_water_um2_per_um3": {"400 to 700 nm": 18, "700 to 1350 nm": 6.7}, "mean_interband_ε2_from_800_to_2500_nm": 24}, "structure": {"cell": {"a": 6.008}, "sites": [["Ru", "4a", 0, 0, 0], ["Pt", "4b", 0.5, 0.5, 0.5], ["Al", "8c", 0.25, 0.25, 0.25]], "relaxed_in": "r²SCAN", "starting_structure": "a calculated one from the Open Quantum Materials Database"}, "ground_state": {"method": "r²SCAN", "program": "dft", "energy_above_hull_meV_per_atom": 36, "magnetic_order": "none"}, "notes_on_the_results": {"notes": ["The mean ε₁ first rises through zero at 1.49 eV, but with an ε₂ of 20 that is too damped to count as a plasmon. The lowest zero that is sharp, or has little loss, is the plasmon at 19.89 eV.", "Up to 8 eV, the mean ε₂ of the transitions between bands has local peaks of 28 at 0.8 eV, 12 at 4.2 eV and 12 at 7.3 eV. It is already over 1 at 0.3 eV, the lowest energy that is looked at, so no onset is given. A clear window, in which it stays under 1 just above the plasmon, is looked for only where the plasmon lies under 5 eV.", "Between 0.5 and 5 eV, a small sphere of it in water absorbs with its most prominent peak at 3.24 eV, where its cross-section for each volume is 26 μm² per μm³ and ε is 2.9 + 8.3i. By 5 eV that cross-section has risen further, to 52. The sphere's plasmon needs ε₁ near −3.5 and a small ε₂.", "The remaining notes are on the crystal's structure and ground state.", "The crystal lies 36 meV per atom above another structure of this formula, one from OQMD in space group P4/mmm."]}, "run_times": {"this_property": ["r²SCAN single point with independent-particle optics (4 atoms, 10×10×10 k-mesh, 49 bands, k·p interpolation between the k-points): 49 s on 4 vCPUs (Intel Xeon)."]}}